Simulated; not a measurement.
{"formula": "Nb4FeP", "space_group": "P4/mcc", "property": "surface energy and work function", "of": {"face": "(1 1 0)", "terminations": ["1.5 Nb (out of 2 Nb), with Nb at 1.42 Å beneath it as cut", "0.5 Nb (out of 2 Nb), with Nb at 1.41 Å beneath it as cut"]}, "method": {"name": "r²SCAN on a slab", "program": "dft", "known_error": "In our r²SCAN tests on four faces of Fe and Ni, work functions were 0.25 to 1.0 eV too low, and Fe's mean surface energy matched measurement; other magnets' are untested."}, "notes": ["The slab was started in the crystal's magnetic order, and no other was tried at the face.", "The surface stress is rough: in our test on one face of a metal, it went from 0.8 to 1.9 N/m with the mesh and the thickness.", "The moments are sizes, for each element's outermost atoms, however deep those lie. Each is within a sphere whose radius is about 0.4 of its atom's shortest bond, so a change in that bond at the face changes the value by that alone.", "The cut shares one plane's atoms unevenly between the two sides, and a face that ends in a whole plane can have very different values.", "The cut breaks 48.2 Nb–Nb (2.83 to 3.27 Å), 13.8 Nb–P (2.63 Å) and 4.6 Nb–Fe (2.63 Å) bonds per nm², for the two new faces together.", "The slab's two sides differ, so its energy and stress are their means, and any pair of numbers is in the order of the terminations.", "The slab is bare and stoichiometric. A learned potential (PET-OMat) chose its cut and starting positions, from which r²SCAN relaxed it, with its middle held. A reconstruction may have been missed, and no other thickness was tried.", "The remaining notes are on the crystal's structure and ground state.", "r²SCAN puts the magnetic metals Cr, Fe and Co too low in energy beside many of their compounds, so one that has been made can seem unstable, most of all where that element is among its competing phases.", "r²SCAN can give a metal moments that are too large, or that the real one lacks, and can choose the wrong order."], "values": {"mean_surface_energy_J_per_m2": 2.72, "work_function_eV": [3.59, 3.11], "mean_tensile_surface_stress_averaged_over_directions_N_per_m": 0.2, "outer_atoms_move_out_from_slab_middle_A": [{"Nb": {"least": -0.43, "greatest": -0.23}}, {"Nb": -0.47}], "moment_within_spheres_of_topmost_atoms_μB": [{"Fe": 0.69}, {"Fe": 1.58}], "their_moment_within_spheres_in_the_crystal_μB": [{"Fe": 1.83}, {"Fe": 1.83}]}, "structure": {"cell": {"a": 6.168, "c": 4.992}, "sites": [["Nb", "8m", 0.1622, 0.3378, 0], ["Fe", "2a", 0, 0, 0.25], ["P", "2c", 0.5, 0.5, 0.25]], "relaxed_in": "r²SCAN", "starting_structure": "a calculated one from the Materials Project", "slab": {"atoms": 36, "thickness_A": 13.1, "surface_cell": {"a": 4.99, "b": 8.72, "gamma": 90.0}}}, "ground_state": {"method": "r²SCAN", "program": "dft", "energy_above_hull_meV_per_atom": 131, "magnetic_order": "ferromagnetic"}, "notes_on_the_results": {"notes": ["Another cut of this face gives 2.55 J/m², as the mean of its two sides.", "Another cut of this face gives 2.61 J/m²."]}, "run_times": {"this_property": ["The learned potential PET-OMat, first guess at the structure, which DFT may not use (12 atoms): 7 s on 4 vCPUs (AMD EPYC).", "The learned potential PET-OMat, screening and relaxations of candidate slabs, 4 runs: from 66 s (at most 96 atoms, 1 face) to 2.2 min (at most 96 atoms, 12 faces) on 16 vCPUs (AMD EPYC), summing to 6.5 min.", "r²SCAN relaxation in a fixed cell, 2 runs (spin-polarised, cell with vacuum): 2.0 min (48 atoms, 24 k-points, 5 steps) and 3.5 min (36 atoms, 36 k-points, 7 steps) on 16 vCPUs (AMD EPYC).", "r²SCAN single point, 2 runs (spin-polarised): 5 s (24 atoms, 605 k-points) and 7 s (48 atoms, 55 k-points, cell with vacuum) on one H100 GPU.", "r²SCAN single point, 2 runs (spin-polarised): 53 s (12 atoms, 1,053 k-points) and 4.2 min (36 atoms, 81 k-points, cell with vacuum) on 4 vCPUs.", "r²SCAN relaxation in a fixed cell, 4 runs (spin-polarised, cell with vacuum): from 1.9 min (36 atoms, 40 k-points, 7 steps) to 14 min (72 atoms, 18 k-points, 10 steps) on 16 vCPUs (AMD EPYC), summing to 26 min.", "r²SCAN single point, 6 runs (spin-polarised): from 58 s (12 atoms, 1,155 k-points) to 10 min (72 atoms, 45 k-points, cell with vacuum) on 16 vCPUs (AMD EPYC), summing to 21 min.", "Together these used 16 vCPU-hours and 12 s of an H100.", "These runs were for 6 cuts of its faces together."]}}